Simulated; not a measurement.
{"film": "amorphous InGaZnO₄", "defect": "one added H", "method": "Plane-wave PAW DFT in VASP 6.6.1, with the potentials In_d, Ga_d_GW, Zn, O and H, at 450 eV, in a periodic amorphous cell of about 72 metal atoms, made self-consistent at the one k-point (¼, ¼, ¼). Each run begins with a rough one in PBEsol, which in a charged cell gives a BRMIX warning, as it starts from neutral atoms. Every run is a single point at a structure that r²SCAN relaxed in our DFT code, in a cell that a learned potential had quenched. A defect's structure is a minimum from a search about one site. It needn't be the lowest there, nor its charge the stable one. The cell has one defect for about 100 O, and a uniform background cancels any charge. Its O are matched to the perfect film's by the least movement, which also names any vacant site, and a distance from the defect is from the nearest of that site and its H. r²SCAN and LAK are meta-GGAs, and HSE06 is a screened hybrid. A shift is a core electron's binding energy, as XPS sees it, less its element's mean in the perfect cell. An initial-state shift has no hole, and is that of the depth of r²SCAN's 1s level, for the metals too. A shift with the hole comes from the cost in total energy of taking an electron from one atom's O 1s, In 3d, Ga 2p or Zn 2p shell and out of the cell, while the valence electrons relax, without spin, and the atoms and the other core electrons are held. That cost less the 1s level's depth is set against its mean over eight O, or two atoms of that metal, drawn at random from the perfect cell, and the difference is added to the initial-state shift. A defect's cell is aligned with the perfect one on the levels of the half of the atoms that lie furthest from the defect. The atoms described are any hydroxyl's O, the nearest metal to any H on metal and, where electrons are trapped, the nearby metal or pair of metals whose spheres gain most s electrons in r²SCAN. Beside an H, those must also match the metals that hold the electrons in our DFT code. If that leaves no O or no metal, the most changed one is added, which is that within 4 Å whose 1s level the defect moves most, up or down. In, Ga and Zn count as bonded to O within 2.65, 2.35 and 2.5 Å, and to H within 2.45, 2.2 and 2.25, and H to O within 1.3.", "film's_making": "The film is modelled by 8 cubic, periodic and stoichiometric cells of 168 atoms, with no surface and no hydrogen of their own. A learned potential cooled each from a melt, at 10 K/ps from 1,900 to 700 K, at no pressure. r²SCAN relaxed the cells to zero pressure, though a cube keeps a shear stress of about 1 GPa, and aged them: it put a vacancy (neutral, and +2) or a proton at each O, or a hydride beside each metal atom, relaxed, undid that and relaxed again, and kept any form that was over 0.04 eV lower with no O–O or metal–metal bond. A wider search can still find lower ones. A sputtered or ALD film isn't made so, and its structure may differ.", "known_errors": "An initial-state shift can have the wrong sign beside a defect: in our first 450 or so defects, r²SCAN's hole added 0.4 to 1.0 eV at a hydroxyl, and took 0.3 to 1.0 eV from a metal with trapped electrons, 0.2 ± 0.1 from a hydride's metal and 0.1 ± 0.2 from an O beside a vacancy. Beside a charged defect that was alone, with no free carriers, the shifts would be roughly 0.2 eV higher for each positive charge and lower for each negative one, which can be 100% of them, and that isn't added. The few drawn atoms leave the zero of the shifts with a hole unsure by about 0.04 eV, or 8% of a shift of 0.5 eV. In five defects' cells, a cutoff of 600 eV or four k-points moved r²SCAN's shifts by at most 0.01 eV, or 2% of their mean size. Between gases, such shifts were within about 5% of those of PySCF with all electrons, though each metal had only two or three gases. No larger cell was tried, and no second code has repeated a film.", "lab_check": "Against hydroxyls' measured O 1s shifts in eight crystalline hydroxides and oxyhydroxides, r²SCAN's were 14% (0.16 eV) off on average, mostly too small, which passes our bar of 25%. LAK's and HSE06's were 12% off. In amorphous InGaZnO₄, ZnGa₂O₄ and ZnAl₂O₄, seven separations of O 1s from a metal's line, less the same in that metal's own oxide, were 92% (0.23 eV) off in r²SCAN, which misses that bar, though the sources themselves scatter by 0.1 to 0.3 eV. The shifts of metal–metal bonds in GaSe and InSe had the right sign and were 33% too small, but are too few for a test. No shift at a vacancy or a hydride was checked.", "series": "XPS shifts: added H atoms in amorphous InGaZnO₄", "cell": {"name": "cell 3, site 109", "atoms_with_no_defect": "In24 Ga24 Zn24 O96", "side_Å": 12.92, "film's_density_g/cm³": 5.84}, "charge": "−1", "hydrogen_is": "H on metal", "atoms_within_4_Å_of_the_defect_or_described_below,_by_their_numbers_in_this_cell,_xyz_in_Å": "H 168: 0.00 0.00 0.00; Zn 50: -0.89 1.37 0.70; Ga 37: 1.58 -0.61 -0.61; In 16: -1.50 -1.11 -0.93; O 73: 0.44 -1.62 -1.74; O 121: 1.74 -1.26 1.12; O 109: -0.39 2.14 -1.34; O 81: -2.57 0.44 0.06; O 152: 0.72 2.29 1.26; In 22: 0.01 -1.38 2.36; O 102: -1.56 -2.05 0.97; O 88: 2.48 1.07 -0.53; O 89: -1.18 0.48 2.56; Zn 70: 1.33 2.75 -0.62; O 97: -1.79 -0.38 -2.94; Zn 69: -1.29 1.50 -2.88; O 167: 3.19 -1.24 -1.62; Zn 65: -0.15 -1.23 -3.72; Ga 47: 3.33 -0.79 1.92; Zn 67: -3.47 -1.41 1.27", "about_this_form": ["This form came from a search for H on metal, which usually isn't the lowest at this charge: in r²SCAN a hydroxyl beside a metal–metal bond is often lower."], "atoms": [{"line": "O 1s of atom 73", "is": "the most changed O within 4 Å", "neighbours_(and_how_many_O_each_metal_has)": "Ga at 1.89 Å (4 O), Zn at 2.11 Å (5 O), In at 2.15 Å (5 O), In at 2.54 Å (6 O)", "from_the_defect_Å": 2.41, "in_the_perfect_film": "Ga at 1.81 Å (4 O), In at 2.07 Å (5 O), Zn at 2.10 Å (5 O)", "moved_from_there_Å": 0.52, "initial-state_shift_in_r²SCAN_eV": -0.52, "of_which_the_change_from_the_perfect_film_eV": -0.27, "shift_with_the_hole_eV": {"r²SCAN": -0.76, "LAK": -0.77, "HSE06": -0.79}}, {"line": "Zn 2p of atom 50", "is": "the nearest metal to an H on metal", "neighbours": "O at 1.94, 2.02, 2.08 and 2.24 Å; H at 1.78 Å; nearest metal Zn at 2.93 Å", "from_the_defect_Å": 1.78, "in_the_perfect_film": "O at 1.90, 1.93, 2.14, 2.26 and 2.43 Å; nearest metal Zn at 2.89 Å", "moved_from_there_Å": 0.31, "initial-state_shift_in_r²SCAN_eV": -0.41, "of_which_the_change_from_the_perfect_film_eV": -0.27, "shift_with_the_hole_eV": {"r²SCAN": -0.56, "LAK": -0.54, "HSE06": -0.62}}], "other_atoms_within_4_Å": {"columns": "the atom (and its neighbours), its distance from the defect in Å, its initial-state shift in r²SCAN, and the change in that from the perfect film, in eV", "rows": ["Ga 37 (4 O and 1 H, was 4 O) 1.80 -0.16 -0.11", "In 16 (5 O and 1 H, was 5 O) 2.08 0.12 0.18", "O 121 (InGa2) 2.43 -0.13 -0.26", "O 109 (InZn3) 2.56 -0.68 -0.03", "O 81 (InZn3, was InZn2) 2.60 -0.75 -0.07", "O 152 (GaZn2) 2.72 -0.92 -0.20", "In 22 (6 O) 2.74 0.19 0.00", "O 102 (In3Zn) 2.75 0.13 -0.13", "O 88 (InGaZn2) 2.76 -0.29 -0.16", "O 89 (In2Zn2) 2.86 -0.36 -0.12", "Zn 70 (5 O) 3.12 -0.58 -0.04", "O 97 (InGaZn2) 3.46 0.61 0.07", "Zn 69 (4 O) 3.49 -0.02 -0.07", "O 167 (In2GaZn) 3.78 -0.10 -0.27", "Zn 65 (5 O) 3.92 -0.05 -0.01", "Ga 47 (4 O) 3.92 -0.39 -0.12", "Zn 67 (5 O, was 4 O) 3.96 -0.32 -0.19"]}, "initial-state_shifts_in_r²SCAN_of_the_cell's_96_O": {"mean_change_from_the_perfect_film_of_the_10_within_4_Å_eV": -0.14, "greatest_eV": {"here": 1.06, "at_the_same_sites_in_the_perfect_film": 1.0}, "number_over_+0.8_eV": {"here": 1, "at_the_same_sites_in_the_perfect_film": 2}}, "rough_addition_to_the_shifts_beside_the_defect_if_it_were_alone,_with_no_background_or_free_carriers,_as_a_point_charge_in_the_film's_calculated_static_permittivity_eV": -0.2, "mean_seconds_for_one_hole_on_16_vCPUs,_with_the_last_two_starting_from_r²SCAN's_orbitals": {"the start in PBEsol": 378, "r²SCAN": 568, "LAK": 617, "HSE06": 3484}, "run_times": ["r²SCAN ground state, with core levels and field gradients, in VASP, 2 runs (168 to 169 atoms): 440 to 1,016 s each on 16 vCPUs (AMD EPYC).", "single points with a core hole in r²SCAN, then LAK, then HSE06, in VASP, 2 runs (169 atoms): 4,645 to 5,451 s each on 16 vCPUs (AMD EPYC).", "LAK ground state, with core levels and field gradients, in VASP (169 atoms): 862 s on 16 vCPUs (AMD EPYC).", "HSE06 ground state, with core levels and field gradients, in VASP (169 atoms): 4,119 s on 16 vCPUs (AMD EPYC)."]}